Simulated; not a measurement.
{"formula": "Gd(SO3)F", "space_group": "P2_1/m", "property": "refractive index and optical absorption", "method": {"name": "r²SCAN by independent particles, moved to HSE06's gap, without excitons, local fields, phonons or spin–orbit coupling", "program": "dft", "known_error": "We have no test on magnets, and in our tests on 54 other crystals with direct gaps over 1.2 eV, it missed the refractive index measured below the gap by 3% on average."}, "notes": ["The onsets share the error of HSE06's gap. In our tests on 19 crystals other than halides to which it gave over 6 eV, HSE06 missed the measured gap, mostly an edge of absorption, by 0.65 eV on average, and was usually too narrow.", "Coordinates of k are in the reciprocal axes of the conventional cell.", "The remaining notes are on the crystal's structure and ground state.", "The gap in r²SCAN is typically 20 to 30% too narrow, by our tests.", "r²SCAN can choose the wrong magnetic order, or give one to a crystal that really has none."], "caution": "The crystal's structure or ground state is in some doubt; see the notes after the results.", "values": {"refractive_index_at_long_wavelengths": 1.6, "electronic_permittivity": 2.57, "refractive_index_at_589_nm": 1.61, "refractive_index_at_589_nm_by_polarisation": {"nearly perpendicular to the bc plane": 1.54, "along b": 1.63, "at 6° from c": 1.67}, "birefringence_at_long_wavelengths": 0.13, "birefringence_at_589_nm": 0.137, "abbe_number": 67, "onset_of_direct_absorption_at_1_per_μm_eV": 6.37, "onset_above_band_gap_eV": 0.11, "onset_of_direct_absorption_at_10_per_μm_eV": 7.9, "direct_absorption_at_589_nm_per_μm": 0, "efficiency_of_an_ideal_solar_cell_0.5_μm_thick_by_direct_absorption_percent": 0.0}, "structure": {"cell": {"a": 4.458, "b": 6.99, "c": 6.482, "beta": 95.27}, "sites": [["Gd", "2e", 0.0359, 0.25, 0.1454], ["S", "2e", 0.8291, 0.25, 0.6666], ["O", "2e", 0.0401, 0.25, 0.4987], ["O", "4f", 0.0623, 0.5827, 0.1849], ["F", "2e", 0.5336, 0.25, 0.1428]], "relaxed_in": "r²SCAN", "starting_structure": "a calculated one, made by putting other elements into a structure from the Materials Project or the Crystallography Open Database and relaxing it with the learned potential PET-OMat"}, "ground_state": {"method": "r²SCAN", "program": "dft", "energy_above_hull_meV_per_atom": 86, "magnetic_order": "ferromagnetic", "kind_of_order_is_decided_in_this_method": false}, "notes_on_the_results": {"notes": ["Every transition is moved up by 2.38 eV, which makes the least direct gap 6.30 eV, as in HSE06. The band gap in HSE06 is 6.26 eV, and without phonons nothing is absorbed between the two.", "The transition across r²SCAN's least direct gap, at the zone-boundary point k = (0.5, 0, 0), is weak: its Kane energy 2|p|²/m is 0.02 eV, as a mean over polarisations. That is summed over the 3 transitions within about 0.03 eV of the lowest. The first transition at that point whose mean Kane energy is 1 eV or more lies 2.37 eV higher.", "The polarisations' onsets lie close together: their spread, from where one reaches 1 per μm to where all do, is 0.08 eV.", "Up to 13 eV, the mean ε₂, smoothed by 0.1 eV, has peaks of 0.16 at 6.6 eV, 2.3 at 9.0 eV and 2.8 at 12.1 eV.", "In a magnet one shift for all transitions is crude, and those within an ion's own shell, which colour many such crystals, are missing. Local fields, which are strong in a molecule or a molecular ion, would lower the index most along its bonds, and can halve the birefringence. r²SCAN misplaces the f levels of Gd, so the transitions from or to them are unreliable.", "The remaining notes are on the crystal's structure and ground state.", "The magnetic order is undecided, since the lowest states are too close to rank with confidence."]}, "run_times": {"this_property": ["HSE06 single point with band energies (12 atoms, 24 k-points, bands at 5 k-points, spin-polarised): 22 s on 16 vCPUs (Intel Xeon).", "r²SCAN single point with independent-particle optics (12 atoms, 192 k-points, 122 bands, k·p interpolation between the k-points, spin-polarised): 57 s on 16 vCPUs (Intel Xeon).", "r²SCAN single point with independent-particle optics (12 atoms, 192 k-points, 1 k-point for the optics, 47 empty bands, spin-polarised): 45 s on 16 vCPUs (Intel Xeon).", "Together these used 33 vCPU-minutes."]}}